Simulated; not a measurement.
{"material": "amorphous SiO₂/largely crystalline HfO₂ with an oxide layer of Dy, at 3.6×10¹⁴ cations/cm²", "family": "thinner and thicker dipole layers between amorphous silica and largely crystalline hafnia", "design": {"dopant": "Dy", "codopant": null, "share": 50, "cations": 4}, "added_cations_1e14_per_cm2": {"Dy": 3.63}, "method": "Learned potentials made this structure. NEP89 quenched the two films, and PET-MAD relaxed them, and then, with every mass set to 25 u, melted the middle of the stack at 5000 K, held it at 3200 K for 4.5 ps, cooled it to 1400 K in 9 ps and then to 100 K, and relaxed it. r²SCAN in our DFT code at 500 eV (PAW, Γ point, dipole correction) then relaxed it for up to 12 steps, towards 0.12 eV/Å. Atoms tagged 0 stayed where the potentials put them, and those tagged 2 moved as one body. The undoped stacks' and crystalline oxides' values were calculated beforehand in our DFT code, with the same PAW files. A threshold shift is the vacuum step of a blank, which is the same stack with a layer of HfO₂, less this stack's. The learned potential is poor for open 4f shells, so it melted Y in place of Dy, and only the DFT relaxation tells the two apart. There Dy is trivalent, with its 4f electrons held in the core, so their levels are left out of the gap. The blank's layer has as many cations as this one. What HSE06 adds to the blank is taken from a blank with eight. No cell was tested for whether bonds still join the silica to the hafnia.", "check_against_measurements": "At this dose the method failed its check. With La, Al and Y, mean shifts from the blank were 0.165 V off, where predicting no shift gives 0.166, though the three came out in the measured order. From the stack with no layer, which wasn't the check's zero, they were 0.05 V off. The measured values were interpolated or scaled from other doses, and the other elements and quantities are unchecked at this one. Measured with Dy alone, in other stacks: about −0.25 V from a 1 nm cap, of which an unknown share reached the interface (Van Elshocht et al., Journal of Vacuum Science and Technology B 27, 209, 2009).", "limits": "There is no silicon channel, gate metal or fixed charge, and the layer was put at the interface by hand. The potentials have no explicit long-range electrostatics. PET-MAD's energies favour large dipoles more than r²SCAN's do, so it probably exaggerates differences between layers. The slab's free faces can set its gap. The melt's height is fixed by an assumed volume for each oxide, which the added thickness mostly repeats.", "note": "This is one small glass. Its step scatters from glass to glass by 0.6 to 1.2 V, depending on the layer, so only the mean of many is a prediction. A state's shares are as our DFT code divides it among the atoms, and another division would give other shares.", "caution": "Some of these results are doubtful; see the notes after them.", "zero_of_the_shifts": "The blank only adds HfO₂ to HfO₂, which should shift nothing, yet its vacuum step lies 0.21 ± 0.05 V from that of the stack with no layer, for an unknown cause. So the zero of these shifts is unsure by about that much, and those from the blank were mostly more negative than the measured ones. This layer's mean shift is negative from the blank and positive from the stack with no layer, so the calculation doesn't show which way it moves a threshold.", "threshold_shift_of_all_cells_V": {"mean": -0.096, "standard_error": 0.072, "cells": 127, "mean_from_the_stack_with_no_layer": 0.116}, "r2SCAN": {"vacuum_step_hafnia_less_silica_eV": -2.085, "slab_gap_eV": 3.831, "highest_filled_state_shares": {"Si": 0.03, "O": 0.94, "Hf": 0.0, "Dy": 0.02}, "lowest_empty_state_shares": {"Si": 0.0, "O": 0.4, "Hf": 0.59, "Dy": 0.0}, "threshold_shift_V": 0.739, "largest_force_left_eV_per_angstrom": 0.103, "dopants": {"Dy": {"effective_coordination_number": 5.26, "oxygen_bond_angstrom": 2.278, "share_of_its_oxygens_on_Si": 0.41, "share_of_its_oxygens_on_Hf": 0.82}}, "Si_O_Si_bridges": 41, "oxygens_on_one_Si": 14, "O_O_bonds": 0}, "structure_from_the_learned_potentials": {"cell_angstrom": [10.5, 10.5, 28.0], "elements": "Si O Si O O Si Si O Si O O O O Si O Si O O O O Si O Si O O Si Si Si O O O O Si O O Si O O O Si O O O Si O Si O O O O O O O Si Si O O O O O O O Si Si Si O Si O O Si O O Hf Hf Hf Hf Hf O O O Hf Hf O Hf Hf O O O O O O Hf O O O O O O Hf Hf O Hf O O O O O O Hf O O O Hf O Hf O Hf Hf O O O O O Hf O Hf O O O O O Hf Hf O Hf Hf O O O O O O O O O Dy Dy O O Dy O O O Dy", "tags": "1111001010010000000001011110000101010010101000101011001100011111111100112221222221112211211212121111121211121212221211212212121212211221211121221111111111", "positions_angstrom": [[7.805, 5.076, 8.986], [7.112, 1.054, 14.877], [3.168, 1.092, 10.899], [3.964, 10.178, 11.216], [0.617, 8.298, 5.812], [5.634, 7.336, 8.493], [5.786, 0.843, 13.954], [6.863, 6.361, 8.942], [1.162, 7.664, 11.206], [8.092, 10.269, 7.889], [0.619, 5.64, 5.948], [5.05, 7.971, 9.89], [3.835, 1.949, 5.322], [0.667, 4.243, 6.778], [4.625, 6.351, 7.667], [8.202, 0.136, 6.294], [4.425, 3.103, 7.564], [7.179, 9.641, 5.482], [0.771, 4.534, 8.376], [8.822, 2.155, 8.523], [4.677, 1.736, 8.402], [7.609, 4.185, 10.306], [8.435, 2.931, 7.156], [2.882, 9.115, 9.112], [6.234, 3.452, 16.591], [1.626, 9.55, 15.446], [7.617, 6.345, 13.986], [1.352, 7.004, 6.408], [7.817, 1.752, 6.171], [5.42, 7.312, 5.321], [9.778, 3.491, 6.456], [0.554, 8.869, 10.304], [3.579, 0.453, 5.965], [6.332, 1.34, 12.445], [2.006, 3.444, 6.345], [3.745, 8.744, 10.432], [9.753, 10.49, 5.814], [1.272, 7.04, 8.042], [8.692, 9.886, 16.125], [5.799, 8.831, 5.887], [8.908, 7.389, 14.298], [2.869, 7.014, 5.86], [6.544, 7.499, 14.409], [7.788, 0.97, 8.937], [6.238, 1.427, 8.726], [0.658, 9.84, 6.31], [9.25, 5.874, 8.836], [2.009, 0.063, 5.755], [0.802, 6.254, 10.492], [0.725, 9.852, 7.919], [8.038, 0.63, 10.513], [8.715, 2.21, 12.728], [3.978, 0.544, 7.543], [3.627, 3.347, 6.168], [3.515, 2.721, 13.602], [1.737, 0.694, 10.194], [5.976, 8.555, 7.48], [4.214, 4.76, 5.569], [7.401, 4.099, 7.679], [2.256, 3.262, 14.457], [4.653, 3.928, 13.759], [4.001, 1.957, 9.839], [0.048, 7.35, 14.074], [0.359, 5.979, 8.959], [7.949, 0.917, 12.106], [0.415, 7.844, 12.601], [1.435, 9.818, 9.34], [3.007, 9.062, 14.86], [4.566, 9.791, 5.404], [4.319, 6.324, 6.064], [3.041, 2.095, 12.176], [2.788, 7.814, 11.38], [6.871, 4.347, 21.148], [9.458, 2.593, 22.246], [4.208, 9.596, 22.239], [1.051, 4.491, 15.572], [9.461, 9.593, 22.244], [8.312, 0.847, 22.672], [5.462, 6.094, 20.663], [2.74, 6.096, 20.859], [1.624, 4.346, 21.15], [5.995, 6.107, 18.366], [6.718, 4.336, 19.066], [10.126, 2.35, 18.551], [9.458, 6.092, 22.246], [5.502, 4.349, 22.622], [4.118, 7.678, 18.125], [0.593, 5.915, 17.091], [0.252, 7.848, 22.612], [8.664, 2.225, 17.106], [1.178, 0.63, 15.303], [1.625, 7.847, 21.142], [1.377, 0.943, 18.939], [8.31, 4.346, 22.674], [1.826, 9.639, 17.096], [0.251, 4.342, 22.62], [0.66, 5.906, 14.271], [0.935, 2.738, 17.074], [2.609, 5.98, 18.163], [2.363, 1.32, 17.086], [5.477, 6.112, 16.372], [6.874, 7.841, 21.144], [7.497, 4.963, 14.8], [2.738, 2.598, 20.862], [6.634, 0.523, 18.932], [4.349, 1.484, 14.317], [5.653, 9.734, 14.058], [0.213, 2.588, 20.664], [4.585, 4.374, 15.836], [7.992, 6.092, 20.852], [8.031, 6.068, 17.562], [5.459, 2.604, 20.663], [6.875, 0.846, 21.144], [2.737, 9.597, 20.851], [0.49, 9.462, 18.609], [5.501, 0.848, 22.611], [7.917, 9.647, 17.985], [4.986, 9.456, 18.613], [8.312, 7.839, 22.672], [3.968, 0.599, 18.216], [7.987, 2.598, 20.858], [3.061, 7.85, 22.669], [9.445, 0.346, 18.613], [4.208, 2.598, 22.249], [9.393, 8.236, 18.4], [1.622, 0.846, 21.145], [9.688, 3.745, 15.35], [3.061, 0.845, 22.67], [2.872, 5.478, 16.16], [0.21, 9.597, 20.658], [5.502, 7.847, 22.615], [7.594, 9.297, 14.578], [8.111, 4.189, 16.691], [3.061, 4.35, 22.679], [4.21, 6.097, 22.248], [9.899, 6.159, 18.609], [5.46, 9.592, 20.656], [4.304, 4.872, 18.327], [9.398, 4.211, 18.542], [6.081, 9.308, 16.859], [0.217, 6.092, 20.665], [3.71, 2.76, 16.794], [0.252, 0.841, 22.618], [7.984, 9.594, 20.862], [6.701, 8.043, 19.033], [4.744, 8.068, 15.553], [9.346, 1.557, 15.105], [1.412, 7.646, 19.046], [1.592, 4.592, 19.112], [5.324, 2.588, 18.41], [8.422, 10.114, 12.975], [7.577, 5.95, 12.457], [0.446, 8.515, 15.117], [7.2, 3.891, 12.324]]}, "structure_after_r2SCAN": {"cell_angstrom": [10.5, 10.5, 28.0], "elements": "Si O Si O O Si Si O Si O O O O Si O Si O O O O Si O Si O O Si Si Si O O O O Si O O Si O O O Si O O O Si O Si O O O O O O O Si Si O O O O O O O Si Si Si O Si O O Si O O Hf Hf Hf Hf Hf O O O Hf Hf O Hf Hf O O O O O O Hf O O O O O O Hf Hf O Hf O O O O O O Hf O O O Hf O Hf O Hf Hf O O O O O Hf O Hf O O O O O Hf Hf O Hf Hf O O O O O O O O O Dy Dy O O Dy O O O Dy", "tags": "1111001010010000000001011110000101010010101000101011001100011111111100112221222221112211211212121111121211121212221211212212121212211221211121221111111111", "positions_angstrom": [[7.783, 5.054, 9.002], [6.997, 0.734, 14.814], [3.141, 1.03, 10.834], [3.939, 10.136, 11.186], [0.617, 8.298, 5.812], [5.634, 7.336, 8.493], [5.699, 0.56, 13.843], [6.863, 6.361, 8.942], [1.18, 7.615, 11.204], [8.092, 10.269, 7.889], [0.619, 5.64, 5.948], [5.068, 7.957, 9.896], [3.835, 1.949, 5.322], [0.667, 4.243, 6.778], [4.625, 6.351, 7.667], [8.202, 0.136, 6.294], [4.425, 3.103, 7.564], [7.179, 9.641, 5.482], [0.771, 4.534, 8.376], [8.822, 2.155, 8.523], [4.677, 1.736, 8.402], [7.544, 4.098, 10.271], [8.435, 2.931, 7.156], [2.88, 9.059, 9.094], [6.231, 3.188, 16.372], [1.614, 9.248, 15.284], [7.588, 6.151, 13.856], [1.352, 7.004, 6.408], [7.817, 1.752, 6.171], [5.42, 7.312, 5.321], [9.778, 3.491, 6.456], [0.572, 8.832, 10.32], [3.579, 0.453, 5.965], [6.263, 1.101, 12.369], [2.006, 3.444, 6.345], [3.745, 8.698, 10.415], [9.753, 10.49, 5.814], [1.272, 7.04, 8.042], [8.709, 9.636, 15.978], [5.799, 8.831, 5.887], [8.868, 7.201, 14.149], [2.869, 7.014, 5.86], [6.501, 7.256, 14.337], [7.788, 0.97, 8.937], [6.238, 1.427, 8.726], [0.658, 9.84, 6.31], [9.24, 5.841, 8.871], [2.009, 0.063, 5.755], [0.803, 6.219, 10.487], [0.725, 9.852, 7.919], [8.048, 0.552, 10.484], [8.611, 2.042, 12.751], [3.978, 0.544, 7.543], [3.627, 3.347, 6.168], [3.568, 2.538, 13.491], [1.722, 0.66, 10.128], [5.976, 8.555, 7.48], [4.214, 4.76, 5.569], [7.401, 4.099, 7.679], [2.412, 3.142, 14.436], [4.774, 3.666, 13.599], [3.999, 1.938, 9.837], [0.007, 7.126, 14.002], [0.348, 5.97, 8.956], [7.893, 0.748, 12.077], [0.462, 7.773, 12.62], [1.435, 9.764, 9.324], [2.938, 8.749, 14.595], [4.566, 9.791, 5.404], [4.319, 6.324, 6.064], [2.947, 1.993, 12.118], [2.802, 7.747, 11.348], [6.889, 4.027, 20.942], [9.477, 2.274, 22.04], [4.226, 9.276, 22.033], [1.008, 4.262, 15.429], [9.479, 9.273, 22.038], [8.33, 0.527, 22.466], [5.48, 5.774, 20.457], [2.758, 5.776, 20.652], [1.643, 4.027, 20.944], [6.008, 5.806, 18.155], [6.73, 4.022, 18.856], [10.14, 2.053, 18.349], [9.476, 5.772, 22.039], [5.52, 4.029, 22.416], [4.148, 7.382, 17.939], [0.567, 5.617, 16.938], [0.27, 7.529, 22.406], [8.648, 1.929, 16.938], [1.138, 0.32, 15.14], [1.643, 7.527, 20.936], [1.404, 0.631, 18.745], [8.328, 4.027, 22.468], [1.922, 9.353, 16.92], [0.269, 4.022, 22.414], [0.557, 5.645, 14.109], [0.946, 2.439, 16.89], [2.617, 5.697, 18.008], [2.384, 1.034, 16.908], [5.483, 5.81, 16.181], [6.892, 7.522, 20.938], [7.583, 4.739, 14.622], [2.756, 2.279, 20.656], [6.656, 0.213, 18.743], [4.28, 1.238, 14.218], [5.55, 9.454, 13.9], [0.231, 2.269, 20.458], [4.519, 4.098, 15.728], [8.01, 5.772, 20.646], [8.033, 5.775, 17.378], [5.477, 2.285, 20.457], [6.893, 0.526, 20.938], [2.756, 9.277, 20.645], [0.528, 9.157, 18.397], [5.519, 0.528, 22.405], [7.956, 9.347, 17.816], [5.017, 9.153, 18.41], [8.33, 7.519, 22.466], [4.005, 0.281, 18.016], [8.005, 2.278, 20.651], [3.079, 7.53, 22.463], [9.483, 0.038, 18.434], [4.226, 2.278, 22.042], [9.419, 7.936, 18.222], [1.64, 0.526, 20.938], [9.704, 3.429, 15.198], [3.079, 0.525, 22.464], [2.854, 5.295, 16.01], [0.228, 9.278, 20.452], [5.52, 7.527, 22.409], [7.492, 9.068, 14.506], [8.111, 3.89, 16.507], [3.079, 4.03, 22.473], [4.228, 5.777, 22.042], [9.864, 5.858, 18.439], [5.479, 9.272, 20.45], [4.318, 4.584, 18.102], [9.397, 3.908, 18.367], [6.107, 8.996, 16.647], [0.235, 5.772, 20.459], [3.724, 2.474, 16.712], [0.27, 0.522, 22.412], [8.002, 9.274, 20.656], [6.724, 7.736, 18.834], [4.662, 7.765, 15.404], [9.316, 1.249, 14.914], [1.444, 7.358, 18.853], [1.624, 4.264, 18.912], [5.402, 2.237, 18.19], [8.385, 9.946, 12.938], [7.436, 5.806, 12.33], [0.427, 8.165, 15.164], [7.083, 3.736, 12.279]]}, "notes_on_the_results": {"known_limit": "Where our DFT code holds a lanthanide's 4f shell in the core, it uses pslibrary's PAW files with an added f projector. That projector was set by agreement with VASP, so a repeat in VASP isn't wholly independent. "}, "run_times": ["melt and quench of 2 cells with the learned potential PET-MAD, 64 runs (154 atoms): 2,453 to 8,651 s each on 4 vCPUs (AMD EPYC, Intel Xeon).", "r²SCAN relaxation in our DFT code, 128 runs (154 atoms): 119 to 1,497 s each on 16 vCPUs (AMD EPYC, Intel Xeon).", "HSE06 single point in our DFT code, 4 runs (154 atoms): 420 to 805 s each on 16 vCPUs (AMD EPYC, Intel Xeon)."]}